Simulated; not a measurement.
{"formula": "MoPt6Ag", "space_group": "P4/mmm", "property": "magnetic ground state among collinear orders", "method": {"name": "r²SCAN", "program": "dft", "known_error": "On metals with no moment on V to Ni or in an f shell in our tests, it told rightly whether a magnet has a net moment or is an antiferromagnet in 4 of 7, gave moments to 7 of 18 that have no magnetic order, and made weak magnets' moments several times too large. Its competing phases and elements may have used any of our builds. Put on one zero, their energies agreed within 0.13 meV per atom in nine of ten, but about one magnetic run in fifty ended in another state."}, "notes": ["The moments are spins alone, and a site's is that within a sphere whose radius is about 0.4 of its atom's shortest bond.", "The values with spin–orbit coupling rest on a further run, with no atom moved and the spins started along c. All the others leave it out."], "caution": "Some of these results are doubtful; see the notes after them.", "structure": {"cell": {"a": 3.967, "c": 7.83}, "sites": [["Mo", "1a", 0, 0, 0], ["Pt", "1c", 0.5, 0.5, 0], ["Pt", "1d", 0.5, 0.5, 0.5], ["Pt", "4i", 0, 0.5, 0.2403], ["Ag", "1b", 0, 0, 0.5]], "relaxed_in": "r²SCAN", "starting_structure": "a calculated one from the Alexandria database"}, "values": {"magnetic_order": "antiferromagnetic", "kind_of_order_is_decided_in_this_method": false, "net_moment_μB_per_formula_unit": 0.0, "site_moments_μB": {"Mo": [0.25, -0.25]}, "with_spin_orbit": {"sizes_of_spin_moments_μB": {"Mo": 0.19}}, "without_it_on_the_same_k_points": {"sizes_of_spin_moments_μB": {"Mo": 0.28}}, "list_of_orders": [{"order": "the ground state's order (spins opposed in none of the Mo–Mo pairs at 3.97 Å and all at 7.83 Å)", "energy_meV_per_magnetic_atom": -2.8}, {"order": "spins opposed in all of the Mo–Mo pairs at 3.97 Å and all at 7.83 Å", "energy_meV_per_magnetic_atom": -1.3}, {"order": "parallel spins", "energy_meV_per_magnetic_atom": 0}, {"order": "no moments", "energy_meV_per_magnetic_atom": 1.3}]}, "ground_state": {"method": "r²SCAN", "program": "dft", "energy_above_hull_meV_per_atom": 17}, "notes_on_the_results": {"notes": ["By their coarse meshes of k-points, the list's energies can be several meV off.", "The magnetic order is undecided, since the lowest states are too close to rank with confidence. The values are for one of them. Spins are parallel out to 5.61 Å, and opposed in all of the Mo–Mo pairs at 7.83 Å and in none at 7.93 Å. The spins form alternating (001) layers, 7.8 Å apart. DFT often gives a metal weak moments that the real one lacks, so this one's may not be real.", "This is the lowest state found from eight collinear starts. The list's distances and energies, per Mo, are from rougher runs with fewer k-points, on the structure relaxed from parallel spins. With the full k-points, and relaxed only where that promised a gain, this state lies 0.8 meV per Mo below parallel spins. Relaxing this order promised next to no gain, so its structure is the one to which the parallel start relaxed."]}}